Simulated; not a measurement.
{"formula": "Li2SnSe3", "space_group": "Cc", "property": "Seebeck coefficient against doping and temperature", "of": {"carriers": "electrons"}, "method": {"name": "Boltzmann equation at a constant relaxation time, on HSE06's bands with spin–orbit coupling, as our own script fitted them to its levels and r²SCAN's", "program": "The DFT code and BoltzTraP2 26.3.1", "known_error": "In our only tests with gaps over 1 eV in r²SCAN, on three oxides and TiCoSb, whose gaps reach 2.2 eV, it fell short of all 14 measured coefficients, typically by a third."}, "notes": ["BoltzTraP2 interpolated the bands from 147 k-points that symmetry leaves distinct, and misses further points near the edges by about 1 meV.", "Each mass is that of one parabolic band with as many electrons and the same conductivity or Seebeck coefficient.", "The values without an axis are for grains of all orientations side by side. In so low a symmetry the axes are the conductivity's principal ones, which are found anew at each doping and temperature.", "While one sign of carrier conducts, the coefficient depends on how the relaxation time changes with energy, and not on its length. The second set of values has scattering in proportion to the density of states, which in doped crystals missed measurements by more, nearly always falling short, and sometimes had the wrong sign.", "Doping only moves the Fermi level in the static crystal's bands, which is crude at 10²¹ per cm³. Phonon drag and polarons are left out, and whether the crystal can be so doped or so heated isn't calculated.", "The remaining notes are on the crystal's structure and ground state.", "The gap in r²SCAN+rVV10 is typically 20 to 30% too narrow, by our tests."], "values": {"net_doping_per_cm3": [1e+18, 1e+19, 1e+20, 1e+21], "seebeck_coefficient_microvolt_per_K": {"300 K": [-362, -178, -62, -43], "600 K": [-473, -282, -136, -71], "900 K": [-564, -369, -202, -93]}, "seebeck_coefficient_with_scattering_by_density_of_states_microvolt_per_K": {"300 K": [-303, -125, -10, -13], "600 K": [-394, -202, -40, -1], "900 K": [-460, -264, -86, -3]}, "seebeck_coefficient_by_axis_microvolt_per_K": {"best conducting": {"300 K": [-368, -184, -72, -47], "600 K": [-489, -298, -154, -78], "900 K": [-585, -390, -222, -98]}, "second": {"300 K": [-359, -174, -54, -6], "600 K": [-460, -268, -113, -27], "900 K": [-535, -340, -167, -55]}, "third": {"300 K": [-353, -167, -36, -67], "600 K": [-444, -250, -93, -87], "900 K": [-523, -328, -163, -106]}}, "conductivity_over_relaxation_time_1e18_per_ohm_m_s": {"300 K": [0.078, 0.75, 5.9, 28], "600 K": [0.065, 0.63, 5.1, 26], "900 K": [0.05, 0.49, 4.2, 25]}, "conductivity_over_relaxation_time_by_axis_1e18_per_ohm_m_s": {"best conducting": {"300 K": [0.12, 1.2, 10, 65], "600 K": [0.11, 1.1, 9.5, 61], "900 K": [0.091, 0.9, 8.2, 57]}, "second": {"300 K": [0.066, 0.63, 4.6, 12], "600 K": [0.052, 0.51, 3.7, 11], "900 K": [0.036, 0.35, 2.8, 10]}, "third": {"300 K": [0.047, 0.44, 2.6, 6.8], "600 K": [0.034, 0.32, 2.0, 7.0], "900 K": [0.022, 0.21, 1.5, 6.9]}}, "fermi_level_above_the_conduction_band_bottom_eV": {"300 K": [-0.04, 0.03, 0.18, 0.39], "600 K": [-0.15, -0.02, 0.14, 0.38], "900 K": [-0.3, -0.12, 0.09, 0.36]}, "conductivity_mass_in_electron_masses": {"300 K": [0.36, 0.37, 0.48, 1.0], "600 K": [0.43, 0.45, 0.55, 1.1], "900 K": [0.57, 0.58, 0.68, 1.1]}, "seebeck_mass_in_electron_masses": {"300 K": [0.36, 0.37, 0.46, 1.4], "600 K": [0.43, 0.44, 0.57, 1.2], "900 K": [0.57, 0.59, 0.7, 1.1]}, "highest_power_factor_over_relaxation_time_1e10_W_per_m_K2_s": {"300 K": 5.7, "600 K": 15, "900 K": 24}, "doping_at_that_power_factor_per_cm3": {"300 K": 7e+20, "600 K": 6e+20, "900 K": 6e+20}, "seebeck_coefficient_at_that_power_factor_microvolt_per_K": {"300 K": -51, "600 K": -88, "900 K": -120}, "with_a_coefficient_of_at_least_100_microvolt_per_K": {"highest_power_factor_over_relaxation_time_1e10_W_per_m_K2_s": {"300 K": 2.5, "600 K": 14}, "doping_at_that_power_factor_per_cm3": {"300 K": 2e+19, "600 K": 4e+20}, "seebeck_coefficient_at_that_power_factor_microvolt_per_K": {"300 K": -128, "600 K": -100}}, "gap_of_these_bands_eV": 2.13}, "structure": {"cell": {"a": 12.522, "b": 7.21, "c": 7.826, "beta": 120.98}, "sites": [["Li", "4a", 0, 0.0658, 0], ["Li", "4a", 0.1739, 0.4123, 0.5264], ["Sn", "4a", 0.3172, 0.0852, -0.0068], ["Se", "4a", 0.1235, 0.0972, 0.3746], ["Se", "4a", 0.2921, 0.4174, 0.897], ["Se", "4a", 0.4575, 0.0797, 0.3828]], "relaxed_in": "r²SCAN+rVV10", "starting_structure": "a measured one from the Crystallography Open Database"}, "ground_state": {"method": "r²SCAN+rVV10", "program": "dft", "energy_above_hull_meV_per_atom": 0, "magnetic_order": "none"}, "notes_on_the_results": {"notes": ["The bands are r²SCAN's, corrected by a fit to HSE06's own levels at 37 k-points. Near the edges the fit misses a point that is left out of it by about 2 meV, on average.", "The bands have a gap of 2.13 eV, against a gap of 1.64 eV in r²SCAN with spin–orbit coupling.", "Within 0.3 eV of their bottom, the conduction bands have minima at Γ (one valley).", "The highest power factor is sought among the dopings of 10¹⁷ to 10²¹ per cm³ that give the coefficient the carriers' own sign, and leave the Fermi level within 0.5 eV of the gap. At 300 and 600 K its coefficient is under 100 μV/K in size, so the carriers' own conduction of heat would leave a poor thermoelectric."]}, "run_times": {"this_property": ["r²SCAN single point, 2 runs (12 atoms): 12 s (36 k-points) and 18 s (5×5×5 k-mesh) on 4 vCPUs (AMD EPYC 9R45).", "r²SCAN single point with band energies, 2 runs (12 atoms, 36 k-points): 23 s (bands at 5 k-points) and 43 s (bands at 75 k-points) on 4 vCPUs (Intel Xeon).", "r²SCAN+SOC single point with band energies, 4 runs (12 atoms, 36 k-points): from 9 s (bands at 7 k-points) to 69 s (bands at 106 k-points) on 16 vCPUs, summing to 2.5 min.", "Gaussian-process model of a hybrid's correction to the bands, 3 runs: 1 to 2 s each on 4 vCPUs (Intel Xeon), summing to 5 s.", "HSE06+SOC single point with band energies, 2 runs (12 atoms, 16 k-points, light settings): 2.2 min (bands at 12 k-points) and 4.2 min (bands at 18 k-points) on 16 vCPUs.", "BoltzTraP2, band interpolation and Boltzmann transport (12 atoms, 18 bands, 147 irreducible k-points): 6 s on 4 vCPUs (Intel Xeon).", "BoltzTraP2, band interpolation and search for valleys (12 atoms, 18 bands, 147 irreducible k-points): 3 s on 4 vCPUs (Intel Xeon).", "Together these used 2.5 vCPU-hours."]}}